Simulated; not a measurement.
{"fragment": "Ti(CH3CH(CH3)OH)(NH2)", "formula": "TiC3H10NO", "face": "TiN(100)", "about": "Part of a network of reactions for the thermal atomic layer deposition of TiN on itself. The slab was cut from the crystal at rev-vdW-DF2's lattice (a = 4.230 Å), and is 6.4 Å thick, with its lowest 50% of atoms held and N and Ti outermost. In rev-vdW-DF2 it had the lowest surface energy of 6 endings with the film's own formula, of 6 low-index faces that aren't polar, each in its smallest cell. In rev-vdW-DF2's tests of this slab with Cl, CO and an adatom, a finer k-mesh than the energies' moved an energy of adsorption by up to 0.03 eV (1.4%), a wider cell (where the site was the same) by 0.010 eV (0.5%), and more held layers by 0.12 eV (6.2%), where the percentages are of those energies' mean size. Its low work function can bring the program's warning of density in the vacuum, but 7.5 Å more vacuum moved the energies of NH₃, NH₂ and Br by under 0.001 eV (0.1% of their binding). Vibrations are taken on a rigid slab, so by the reduced mass the stretch of a bond to one of its N, other than H's, can be a quarter or more too low.", "method": "Plane-wave PAW DFT. rev-vdW-DF2 made the structures and vibrations, from starts that learned potentials proposed, and r²SCAN+rVV10, optB88-vdW and RPBE are single points on those structures. optB88-vdW is close kin to rev-vdW-DF2, so their agreement shows little, and RPBE has no dispersion, so it binds large fragments too weakly. A star marks what is adsorbed. Each fragment is alone in its cell on a clean face, where a film that grows is crowded and rough. Energies are electronic, with no zero-point energy unless they say so. The slab is Ti48N48, with its lowest 48 atoms held, in a cell of 1.07 nm² by 25 Å, with a dipole correction. Its k-mesh is 2×2 shifted for structures and 3×3 for energies, which are extrapolated from a Gaussian smearing of 0.2 eV. Each energy had a search for lower electronic states. rev-vdW-DF2's also tested for a magnet, and the other methods have spin only where it found one. Free molecules and solids were relaxed in rev-vdW-DF2 too, in cells and meshes of their own, and each method has one cutoff for them and the slab. Atoms count as bonded within 1.22 times the sum of their covalent radii plus 0.1 Å, and hollows of different stacking aren't told apart. Wavenumbers are with the slab held still, so by the reduced mass the stretch of a bond to one of its atoms is too low, by up to about half where that atom is much the lighter.", "search": "The learned potential PET-MAD relaxed 112 starts, which were made by docking it at random sites. It then tried 96 changes to the lowest. Another learned potential relaxed 144 more starts. DFT relaxed 6 of the proposed structures. Its state came from none of those searches' starts, but from a second search or a saddle's descent.", "known_errors": ["Against 9 binding energies of H, O and small molecules on Ru, Rh and Ir, derived from measurements, the mean absolute error was 0.33 eV (29% of the mean size) in rev-vdW-DF2, 0.49 (43%) in r²SCAN+rVV10, 0.33 (29%) in optB88-vdW and 0.29 (25%) in RPBE. In rev-vdW-DF2, all of them were too strong. RPBE's error is mostly that of NH₃ and two alkanes, which it binds too weakly or not at all. In rev-vdW-DF2, 7 differences between them of over 0.2 eV (0.61 on average) were 25% off, and 100% had the right sign. So rev-vdW-DF2 missed our pass mark (0.2 eV and 25%, with differences under 50% off and 85% right in sign). Trends between faces are barely tested. No measured case had a halogen, a precursor or a large ligand, or was on Mo or a compound.", "In all 26 whole reactions that were checked against tabulated enthalpies (of metal halides, carbonyls and RuO₄), all four methods put the way from the gaseous precursor to the film too far uphill, by a mean 1.6 to 1.9 eV a molecule (47% to 57% of the mean size). Their spread doesn't show this error, and how it's shared among the steps is unknown.", "A random 75 early fragments were searched again, about three times as hard and from another seed. In rev-vdW-DF2 that found a state over 0.1 eV lower (3% of a mean formation energy) in 6 of them, by at most 0.8 eV. The larger ones among them had had about 50 to 65 starts on PET-MAD, where later ones have 112."], "first_starts_that_became_something_else_on_PET-MAD": {"Ti(CH3CH(CH3)O)(NH2)* + H*": 4}, "formation_energy_eV": {"reaction": "Ti(solid) + 3 CH4(g) + H2O(g) + NH3(g) → Ti(CH3CH(CH3)OH)(NH2)* + 3.5 H2(g)", "rev-vdW-DF2": 1.43, "r²SCAN+rVV10": 1.41, "optB88-vdW": 1.18, "RPBE": 3.17, "range": "1.99 eV, 111% of their mean size (0.25 eV without RPBE)", "signs": "agree"}, "in_rev-vdW-DF2": {"bonded": "Ti to 1 N and 4 Ti; N to 1 Ti", "bonds_to_the_slab_Å": {"Ti1–N(s)": [1.91], "Ti1–Ti(s)": [2.75, 2.91, 3.0, 3.19], "N14–Ti(s)": [2.26]}, "own_bonds_Å": {"C2–C6": 1.52, "C6–C8": 1.51, "Ti1–O12": 2.16, "C6–O12": 1.48, "Ti1–N14": 2.02}, "bader_charge_e": 0.4, "bader_charges_e": {"Ti1": 1.09, "C2": 0.01, "C6": 0.42, "C8": 0.01, "O12": -1.12, "N14": -1.29}, "work_function_eV": {"clean": 3.17, "with_it": 2.15}, "d_band_centre_of_the_bonded_atoms_when_clean_eV": 0.79, "moment_of_the_cell_μB": 0.76, "largest_move_of_a_slab_atom_Å": 0.13, "wavenumbers_cm-1": "37 61 71 77 99 126 148 160 211 232 273 279 330 353 369 429 458 477 507 561 586 778 895 911 923 1062 1094 1149 1235 1320 1344 1364 1373 1426 1433 1440 1444 1454 2919 2925 2931 2994 2998 3006 3022 3308 3403 3579", "structure_Å": "Ti1 0.00 0.00 1.89; C2 -3.05 -1.39 3.96; H3 -3.19 -1.26 2.87; H4 -3.72 -2.19 4.31; H5 -3.36 -0.46 4.45; C6 -1.61 -1.74 4.27; H7 -1.45 -1.82 5.36; C8 -1.13 -3.00 3.58; H9 -1.73 -3.85 3.92; H10 -1.24 -2.90 2.49; H11 -0.07 -3.20 3.81; O12 -0.72 -0.64 3.82; H13 -0.94 0.17 4.31; N14 -0.07 1.99 2.22; H15 0.72 2.55 2.56; H16 -0.95 2.41 2.55; Ti(s) 0.77 -2.10 -0.12; Ti(s) -0.11 2.19 -0.03; Ti(s) 2.45 0.47 -0.10; Ti(s) -1.87 -0.37 -0.09; N(s) 0.29 0.04 0.00"}, "doubts": ["Some of these results are doubtful; see the notes after them."], "notes_on_the_results": {"doubts": ["In DFT 5 of its 6 starts didn't stay whole, and the lowest of those became Ti(CH3CH(CH3)O)(NH2)* + H*, so this minimum may be a high and short-lived one, whose energy is no guide to how strongly the face binds it."]}, "run_times": ["a search for a fragment's poses with the learned potential PET-MAD (112 atoms): 788 s on 16 vCPUs (AMD EPYC).", "relaxations with a learned potential, and not DFT (112 atoms): 35 s on one shared H100.", "rev-vdW-DF2 relaxation of a slab, 7 runs (96 to 112 atoms): 72 to 1,599 s each on 16 vCPUs (AMD EPYC, Intel Xeon).", "rev-vdW-DF2 single point on a slab, with a search for lower electronic states, 2 runs (96 atoms): 53 to 339 s each on 16 vCPUs (AMD EPYC, Intel Xeon).", "r²SCAN+rVV10 single point on a slab, with a search for lower electronic states (96 atoms): 141 s on 16 vCPUs (AMD EPYC).", "optB88-vdW single point on a slab, with a search for lower electronic states (96 atoms): 53 s on 16 vCPUs (AMD EPYC).", "RPBE single point on a slab, with a search for lower electronic states (96 atoms): 125 s on 16 vCPUs (Intel Xeon).", "rev-vdW-DF2 single point on a slab, with a search for lower electronic states (112 atoms): 256 s on 32 vCPUs (AMD EPYC).", "rev-vdW-DF2 force constants of an adsorbate by finite differences in the DFT code, 3 runs (112 atoms): 844 to 2,297 s each on 16 vCPUs (AMD EPYC, Intel Xeon).", "r²SCAN+rVV10 single point on a slab, with a search for lower electronic states (112 atoms): 730 s on 32 vCPUs (Intel Xeon).", "optB88-vdW single point on a slab, with a search for lower electronic states (112 atoms): 306 s on 32 vCPUs (Intel Xeon).", "RPBE single point on a slab, with a search for lower electronic states (112 atoms): 155 s on 32 vCPUs (AMD EPYC)."]}